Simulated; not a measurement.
{"formula": "AlNbO4", "space_group": "C2/m", "property": "surface energy and band edges", "of": {"face": "(0 0 1)", "termination": "2 O, with Al at 0.23 Å beneath it as cut"}, "method": {"name": "r²SCAN on a slab, with HSE06 for the band edges that are marked so", "program": "dft", "known_error": "In our tests on ten faces, ionisation energies were on average 0.4 eV off in HSE06 and 0.8 in r²SCAN, and up to 1.1 and 1.7 too low (MgO), and seven faces' affinities 0.3 and 0.4 eV off on average, and up to 0.9 and 1.2; the surface energy is untested."}, "notes": ["The band edges are the crystal's own, and leave out the face's states in the gap.", "The cut breaks 8.8 Al–O (1.97 Å) and 8.8 Nb–O (2.32 Å) bonds per nm², for the two new faces together.", "The slab is bare and stoichiometric. A learned potential (PET-OMat) chose its cut and starting positions, from which r²SCAN relaxed it, with its middle held. A reconstruction may have been missed.", "The remaining notes are on the crystal's structure and ground state.", "In a wide-gap oxide of Ti, V, Nb, Ta, Mo or W, the gap in r²SCAN is typically 0 to 15% below the measured edge of absorption, by our tests."], "structure": {"cell": {"a": 12.135, "b": 3.766, "c": 6.482, "beta": 107.76}, "sites": [["Al", "4i", 0.2021, 0, 0.3235], ["Nb", "4i", 0.1047, 0, 0.7369], ["O", "4i", 0.0572, 0, 0.3624], ["O", "4i", 0.1409, 0, 0.0265], ["O", "4i", 0.2631, 0, 0.6417], ["O", "4i", 0.3576, 0, 0.2965]], "relaxed_in": "r²SCAN", "starting_structure": "a calculated one from the Materials Project", "slab": {"atoms": 36, "thickness_A": 18.5, "surface_cell": {"a": 3.77, "b": 6.35, "gamma": 107.2}}}, "values": {"surface_energy_J_per_m2": 0.89, "ionisation_energy_eV": 7.58, "electron_affinity_eV": 3.53, "ionisation_energy_hse06_eV": 8.32, "electron_affinity_hse06_eV": 3.21, "gap_at_face_eV": 3.63, "filled_surface_states_above_valence_top_eV": 0.41, "tensile_surface_stress_averaged_over_directions_N_per_m": 4.6, "outer_atoms_move_out_from_slab_middle_A": {"O": 0.02}}, "ground_state": {"method": "r²SCAN", "program": "dft", "energy_above_hull_meV_per_atom": 0, "magnetic_order": "none"}, "run_times": {"this_property": ["The learned potential PET-OMat, first guess at the structure, which DFT may not use (12 atoms): 8 s on 4 vCPUs (Intel Xeon).", "The learned potential PET-OMat, screening and relaxations of candidate slabs, 3 runs (at most 128 atoms): from 43 s (1 face) to 4.2 min (15 faces) on 16 vCPUs, summing to 6.2 min.", "r²SCAN relaxation in a fixed cell, 6 runs (cell with vacuum): from 15 s (24 atoms, 15 k-points, 4 steps) to 7.0 min (108 atoms, 6 k-points, 7 steps) on 16 vCPUs, summing to 10 min.", "r²SCAN single point, 7 runs: from 12 s (24 atoms, 8 k-points, cell with vacuum) to 68 s (24 atoms, 36 k-points, cell with vacuum) on 4 vCPUs, summing to 3.3 min.", "r²SCAN single point, 5 runs (cell with vacuum): from 12 s (36 atoms, 36 k-points) to 2.9 min (108 atoms, 8 k-points) on 16 vCPUs, summing to 4.0 min.", "r²SCAN single point with band energies, 3 runs (cell with vacuum): from 17 s (36 atoms, 36 k-points, bands at 32 k-points) to 2.8 min (108 atoms, 8 k-points, bands at 17 k-points) on 16 vCPUs (AMD EPYC), summing to 3.4 min.", "r²SCAN single point with band energies, 2 runs (12 atoms, bands at 1 k-point): 7 s (36 k-points) and 24 s (72 k-points) on 4 vCPUs (Intel Xeon).", "HSE06 single point with band energies (12 atoms, 36 k-points, bands at 5 k-points): 17 s on 16 vCPUs (AMD EPYC).", "HSE06 single point, 3 runs (cell with vacuum): from 55 s (24 atoms, 8 k-points) to 16 min (72 atoms, 4 k-points) on 16 vCPUs, summing to 18 min.", "Together these used 12 vCPU-hours.", "These runs were for 3 cuts of its faces together."]}}